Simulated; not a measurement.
{"formula": "Mn3Ta2O8", "space_group": "I4_1/a", "property": "relaxed structure and ground state", "method": {"name": "BEEF-vdW", "program": "VASP 6.6.1", "in_general": "The crystal is relaxed with density functional theory in VASP, a plane-wave PAW code, using BEEF-vdW, a nonlocal van der Waals functional that was trained on molecules, solids and surfaces, with spin. DFT starts from a learned potential's guess (PET-MAD or PET-OMat) where that lies near the starting structure, and from the starting structure too where the guess goes far. A few collinear magnetic orders are tried wherever a moment survives, and the relaxation keeps the starting symmetry unless such an order lowers it. All this is at 0 K, for perfectly ordered crystals, without zero-point energy, spin–orbit coupling or a Hubbard U. VASP gives the energies, forces and stresses, and our own optimiser moves the atoms and the cell, with the stress corrected for the finite cutoff."}, "values": {"volume_Å3_per_atom": 12.49, "density_g_per_cm3": 6.7, "formation_energy_eV_per_atom": -2.271, "band_gap_eV": 1.76, "least_direct_gap_eV": 1.88, "magnetic_order": "antiferromagnetic", "net_spin_moment_μB_per_formula_unit": 0.0, "largest_atomic_spin_moment_μB": 4.18}, "structure": {"origin_choice": 2, "cell": {"a": 11.464, "c": 9.881}, "sites": [["Mn", "4a", 0, 0.25, 0.125], ["Mn", "4b", 0, 0.25, 0.625], ["Mn", "16f", 0.1123, 0.0625, 0.3891], ["Ta", "16f", 0.0789, 0.0556, 0.8686], ["O", "16f", 0.0374, 0.3952, 0.0171], ["O", "16f", 0.0488, 0.3713, 0.4644], ["O", "16f", 0.0624, 0.4525, 0.7548], ["O", "16f", 0.1749, 0.4587, 0.2458]], "relaxed_in": "BEEF-vdW", "starting_structure": "a measured one from the Crystallography Open Database", "before_relaxation": {"space_group": "I4_1/a", "origin_choice": 2, "cell": {"a": 11.213, "c": 9.772}, "sites": [["Mn", "4a", 0, 0.25, 0.125], ["Mn", "4b", 0, 0.25, 0.625], ["Mn", "16f", 0.1206, 0.0479, 0.4031], ["Ta", "16f", 0.0776, 0.0562, 0.8703], ["O", "16f", 0.0371, 0.3971, 0.0187], ["O", "16f", 0.0491, 0.379, 0.4598], ["O", "16f", 0.0589, 0.4478, 0.7507], ["O", "16f", 0.1828, 0.4632, 0.2421]]}}, "measured": ["Measured at 100 K: a = 11.213 Å and c = 9.772 Å (Rickert et al., Inorganic Chemistry, 2015; COD 4343261). The relaxed volume is 5.7% larger. In the measured cell, the relaxed fractional coordinates put every atom within 0.24 Å of its measured place. One Mn atom's 5 nearest O in the measured crystal lie at a mean of 2.23 Å, and in the relaxed one the same atoms lie at a mean of 2.34 Å. Either the calculation or the measurement may be at fault, since published coordinates are often much less sure than the cell."], "notes_on_the_results": {"notes": ["Relaxed Mn₃Ta₂O₈: space group I4_1/a, 52 atoms in the primitive cell, 12.49 Å³ per atom, 6.70 g/cm³", "Neighbours: Mn1 has 4 O at 2.02 Å [MnO₄ tetrahedron, angles 106 to 116°]. Mn2 has 8 O (4 at 2.18 and 4 at 2.75 Å). Mn3 has 7 O (4 at 1.98 to 2.34 and 3 at 2.73 to 2.83 Å). Ta has 6 O at 1.92 to 2.21 Å [TaO₆ octahedron, uneven bonds, angles 74 to 103°]. O1 has 2 Mn at 2.02 and 2.34 Å and 2 Ta at 2.06 and 2.21 Å. O2 and O3 have 1 Ta at 1.92 to 1.97 Å and 3 Mn (2 at 1.98 to 2.18 and 1 at 2.73 to 2.75 Å). O4 has 2 Ta at 1.93 and 2.01 Å (151° apart) and 2 Mn at 2.79 and 2.83 Å. The shortest Mn–Ta distance is 3.20 Å, Ta–Ta 3.41 Å and Mn–Mn 3.42 Å.", "Formation energy: −2.271 eV per atom, from α-Mn (space group I-43m, taken as ferrimagnetic, unlike the real metal), bcc Ta (space group Im-3m) and O₂ molecules.", "Magnetism: antiferromagnetic, with no net moment. Spins are opposed in all of the Mn2–Mn3 pairs at 3.42 Å and in all of the Mn3–Mn3 pairs at 3.48 Å. The spins form alternating (001) layers, 2.5 Å apart. The moments within atomic spheres, whose radii are about 0.4 of each atom's shortest bond and so grow with it, are Mn1 ±3.87, Mn2 ±4.18, Mn3 ±3.91 μB. A doubled cell would be over our limit of 80 atoms, so spins that are one cell apart were parallel in every start.", "This is the lowest state found from 15 collinear starts. On one structure close to the final one, rougher runs with fewer k-points give the states these energies in meV per Mn, by the share of pairs that are opposed: this order (all of Mn2–Mn3 at 3.42 Å, all of Mn3–Mn3 at 3.48 Å and all of Mn1–Mn3 at 3.62 Å), −60; none of Mn2–Mn3 at 3.42 Å, all of Mn3–Mn3 at 3.48 Å and all of Mn1–Mn3 at 3.62 Å, −55; all of Mn2–Mn3 at 3.42 Å, all of Mn3–Mn3 at 3.48 Å and none of Mn1–Mn3 at 3.62 Å, −52; parallel, 0. With each relaxed and with the full k-points, this state lies 54 meV per Mn below parallel spins. The list leaves out further states, from −31 up.", "Band gap (BEEF-vdW): 1.76 eV, indirect, from the zone-boundary point k = (0.5, 0, 0.5) to Γ. The least direct gap is 1.88 eV, at a point near k = (0.08, 0.08, 0.33). Here k is in the reciprocal axes of the conventional cell."]}, "run_times": {"this_calculation": ["The learned potential PET-OMat, first guess at the structure, which DFT may not use (52 atoms): 11 s on 4 vCPUs (Intel Xeon).", "VASP, BEEF-vdW single point, 18 runs (52 atoms, spin-polarised): from 5.3 min to 87 min (both of those: 2×2×2 k-mesh, light settings) on 32 vCPUs, summing to 6.2 h.", "The learned potential PET-OMat, finite-difference Hessian to precondition DFT's relaxation, 2 runs (52 atoms): 17 to 22 s each on 4 vCPUs (AMD EPYC).", "VASP, BEEF-vdW relaxation, 2 runs (52 atoms, 2×2×2 k-mesh, spin-polarised): 56 min (5 steps) and 2.8 h (6 steps) on 32 vCPUs (AMD EPYC).", "VASP, BEEF-vdW single point with band energies (52 atoms, 32 k-points, bands at 73 k-points, spin-polarised): 2.9 h on 32 vCPUs (AMD EPYC).", "Together these used 410 vCPU-hours."]}}